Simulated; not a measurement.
{"formula": "Na2CaBiF8", "space_group": "Pmmm", "property": "relaxed structure and formation energy", "method": {"name": "r²SCAN", "program": "dft", "known_error": "On oxides and halides in our tests, it missed measured formation enthalpies by 0.07 eV per atom and volumes by 1% on average. Its competing phases and elements may have used any of our builds. Put on one zero, their energies agreed within 0.13 meV per atom in nine of ten, but about one magnetic run in fifty ended in another state."}, "notes": ["A learned potential took the relaxation's first steps, and DFT finished it. No distortion of lower symmetry was looked for, except any that an order of spins or orbitals brings, so the crystal may be unstable against one.", "The values with spin–orbit coupling rest on a further run, with no atom moved. All the others leave it out. In our tests on four compounds of Pb, formation energies lay 0.12 eV per atom below measured enthalpies on average without the coupling, and 0.03 below with it.", "The hull is built from a list of measured and predicted phases of these elements, in the same method. Most of those were relaxed by a learned potential and then loosely by DFT, which in a few left the potential's cell as it was.", "Without spin–orbit coupling, which lowers free atoms of Tl, Pb, Bi and Po, the cohesive energy is too high.", "The states at the Fermi level are averaged over about 0.1 eV.", "A label such as F1 counts that element's sites, in the structure's order.", "The formation energy is relative to bcc Na, fcc Ca, rhombohedral Bi and F₂ molecules.", "Our list of phases has no other structure of this formula, so none was compared."], "caution": "Some of these results are doubtful; see the notes after them.", "structure": {"cell": {"a": 3.842, "b": 5.484, "c": 7.681}, "sites": [["Na", "2q", 0, 0, 0.2275], ["Ca", "1f", 0.5, 0.5, 0], ["Bi", "1h", 0.5, 0.5, 0.5], ["F", "2m", 0, 0.2609, 0], ["F", "2n", 0, 0.2768, 0.5], ["F", "4v", 0.5, 0.2631, 0.2698]], "relaxed_in": "r²SCAN", "before_relaxation": {"source": "a calculated one from the Alexandria database", "space_group": "Pmmm", "cell": {"a": 3.898, "b": 5.583, "c": 7.808}, "sites": [["Na", "2q", 0, 0, 0.2291], ["Ca", "1f", 0.5, 0.5, 0], ["Bi", "1h", 0.5, 0.5, 0.5], ["F", "2m", 0, 0.2617, 0], ["F", "2n", 0, 0.2768, 0.5], ["F", "4v", 0.5, 0.264, 0.2689]]}}, "values": {"formation_energy_eV_per_atom": -2.966, "energy_above_hull_meV_per_atom": 77, "cohesive_energy_eV_per_atom": 4.1, "band_gap_eV": 0.0, "states_at_fermi_level_per_eV_per_atom": 0.21, "unenhanced_sommerfeld_coefficient_mJ_per_K2_per_mol_of_atoms": 0.49, "density_g_per_cm3": 4.59, "volume_Å3_per_atom": 13.49, "magnetic_order": "none", "formation_energy_with_spin_orbit_eV_per_atom": -2.918, "band_gap_with_spin_orbit_eV": 0.0, "states_at_fermi_level_with_spin_orbit_per_eV_per_atom": 0.2, "dimensions_of_bonding": 3, "is_polar": false, "nearest_neighbours_Å": {"Bi–F": 2.19, "Na–F": 2.26, "Ca–F": 2.33}, "neighbours": {"Na": "8 F (2 at 2.26, 4 at 2.42 and 2 at 2.59 Å) [NaF₈ cube]", "Ca": "8 F (4 at 2.33 and 4 at 2.45 Å) [CaF₈ cube]", "Bi": "8 F (4 at 2.19 and 4 at 2.28 Å) [BiF₈ cube]", "F1": "2 Na at 2.26 Å and 2 Ca at 2.33 Å", "F2": "2 Bi at 2.28 Å (115° apart) and 2 Na at 2.59 Å", "F3": "1 Bi at 2.19 Å, 2 Na at 2.42 Å and 1 Ca at 2.45 Å"}, "shortest_distances_of_other_pairs_Å": {"Na–Na": 3.49, "Na–Ca": 3.78, "Ca–Bi": 3.84, "Ca–Ca": 3.84, "Bi–Bi": 3.84, "Na–Bi": 3.95}, "lowest_mixture_of_other_formulas": [{"formula": "Na3BiF8", "space_group": "C2/c", "share_of_atoms": 0.5, "formation_energy_eV_per_atom": -2.581, "structure_is_by_analogy": true}, {"formula": "NaCaBiF6", "space_group": "P3", "share_of_atoms": 0.375, "formation_energy_eV_per_atom": -3.26, "structure_is_by_analogy": true}, {"formula": "CaF2", "space_group": "Fm-3m", "share_of_atoms": 0.125, "formation_energy_eV_per_atom": -4.245, "structure_is_from": "the Materials Project"}], "energy_above_that_mixture_meV_per_atom": 77}, "notes_on_the_results": {"notes": ["Through its 8 F, Na shares edges with 4 Na, 4 Ca and 4 Bi. Through its 8 F, Ca shares edges with 8 Na, 2 Ca and 2 Bi. Through its 8 F, Bi shares edges with 8 Na, 2 Ca and 2 Bi.", "No moments survive from a start with parallel spins.", "Its Fermi level lies about 0.4 eV below a gap of about 5.5 eV, with 1 hole between them for every 12 atoms.", "By the formula's charges, its Bi has a partly filled s shell, so in the real crystal those ions may split into two valences and open a gap. In our tests BaBiO₃, SrBiO₃ and BiO₂ were metals with one Bi site, but had gaps in lower forms with two."]}, "run_times": {"relaxation_and_ground_state": ["The learned potential PET-MAD, first guess at the structure, which DFT may not use (12 atoms): 10 s on 4 vCPUs (AMD EPYC).", "r²SCAN single point, 4 runs (12 atoms): from 10 s (180 k-points, light settings) to 23 s (560 k-points) on 4 vCPUs (Intel Xeon), summing to 66 s.", "r²SCAN relaxation (12 atoms, 240 k-points, 6 steps): 18 s on 16 vCPUs (Intel Xeon).", "r²SCAN single point with band energies (12 atoms, 280 k-points, bands at 250 k-points): 8 s on 16 vCPUs (Intel Xeon).", "r²SCAN single point with density of states (12 atoms, 108 k-points, 864-point k-mesh for the density of states): 8 s on 16 vCPUs (Intel Xeon).", "r²SCAN+SOC single point with density of states (12 atoms, 108 k-points, 864-point k-mesh for the density of states): 35 s on 16 vCPUs (Intel Xeon).", "Together these used 23 vCPU-minutes."]}}